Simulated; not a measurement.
{"series": "On β-ZrF₄(100), one Zr atom takes one acac after another", "what_changes": "their number", "about": "These values are gathered from the members' own records, and the series may have further members that aren't given here. A pair of members is compared in the methods that have both. The methods disagree on it if two put it in opposite orders, each by more than any stated margin, and it's otherwise too close to tell if one is within that margin. Signs are counted likewise. A percentage is null where the mean size is within the margin. Agreement between methods doesn't show that they're right.", "quantities": [{"quantity": "the energy to take up the last ligand from its acid, in eV", "methods_and_checks": ["A model of a step in thermal atomic layer etching. Materials and reagents are varied systematically, so this pair needn't be a known or workable etch. Each value is the energy of its equation's right side less the left, so a large positive one is a very unfavourable step. What isn't in square brackets is a gas. Each gas is the one written molecule, though some would condense or form dimers, as those of Al and Ga do strongly. Plane-wave PAW DFT, with no zero-point terms. Learned potentials proposed the structures, r²SCAN+rVV10 converged them, and any other method is a single point on those. RPBE has no dispersion term, so can put a state that dispersion binds, as it does a large adsorbed molecule, far too high. This sort missed our check against the temperatures at which chlorosilanes and TiCl₄ begin to etch fluoride powders, which tests only an order. Over 17 cases, the energy of an atom's whole removal from one flat face in r²SCAN+rVV10 put 28 of 38 like pairs (74%) in the measured order, where the mark was 75% and chance gives 50%. Those cases rest on seven slabs, and no other ligand or sort of surface was tested. With two or more ligands on the atom, one search alone can miss a far lower form. "], "members": [{"member": "1", "note": "[surface] + Hacac → [Zr with 1 acac] + HF. acac is acetylacetonate.", "r²SCAN+rVV10": -1.09, "HSE06-D3(BJ)": -1.1, "rev-vdW-DF2": -0.87, "RPBE": 0.03, "ωB97M-V": -1.19}, {"member": "2", "note": "[Zr with 1 acac] + Hacac → [Zr with 2 acac] + HF. acac is acetylacetonate. Its own record lists a doubt.", "r²SCAN+rVV10": -0.4, "HSE06-D3(BJ)": -0.37, "rev-vdW-DF2": -0.13, "RPBE": 1.22, "ωB97M-V": -0.51}, {"member": "3", "note": "[Zr with 2 acac] + Hacac → [Zr with 3 acac] + HF. acac is acetylacetonate. By a learned potential, the surface with 3 acac on its Zr atom and 3 F fewer is metastable by about 0.6 eV. Its own record lists a doubt.", "r²SCAN+rVV10": 0.28, "HSE06-D3(BJ)": 0.34, "rev-vdW-DF2": 0.48, "RPBE": 1.8, "ωB97M-V": 0.13}, {"member": "4", "note": "[Zr with 3 acac] + Hacac → [Zr with 4 acac] + HF. With 4 acac, the Zr atom has moved 2.8 Å from its site, and is already partly removed. acac is acetylacetonate. By a learned potential, the surface with 4 acac on its Zr atom and 4 F fewer is metastable by about 1.0 eV. Its own record lists a doubt.", "r²SCAN+rVV10": 0.79, "HSE06-D3(BJ)": 0.85, "rev-vdW-DF2": 0.63, "RPBE": 1.35, "ωB97M-V": 0.64}], "agreement": {"margin": 0.03, "all methods but RPBE": {"on_each_member's_sign": {"agree": 4, "disagree": 0}, "on_each_pair's_order": {"agree": 6, "disagree": 0}}, "all methods": {"on_each_member's_sign": {"agree": 2, "disagree": 1, "too_close_to_tell": 1}, "on_each_pair's_order": {"agree": 5, "disagree": 1}}, "HSE06-D3(BJ) against r²SCAN+rVV10": {"on_each_member's_sign": {"agree": 4, "disagree": 0}, "on_each_pair's_order": {"agree": 6, "disagree": 0}, "mean_difference": 0.035, "mean_absolute_difference_as_percent_of_the_mean_size": 6.2, "mean_absolute_difference_in_changes_between_members_as_percent_of_their_mean_size": 3.8}, "rev-vdW-DF2 against r²SCAN+rVV10": {"on_each_member's_sign": {"agree": 4, "disagree": 0}, "on_each_pair's_order": {"agree": 6, "disagree": 0}, "mean_difference": 0.133, "mean_absolute_difference_as_percent_of_the_mean_size": 33.2, "mean_absolute_difference_in_changes_between_members_as_percent_of_their_mean_size": 20.7}, "ωB97M-V against r²SCAN+rVV10": {"on_each_member's_sign": {"agree": 4, "disagree": 0}, "on_each_pair's_order": {"agree": 6, "disagree": 0}, "mean_difference": -0.127, "mean_absolute_difference_as_percent_of_the_mean_size": 19.9, "mean_absolute_difference_in_changes_between_members_as_percent_of_their_mean_size": 3.0}, "RPBE against r²SCAN+rVV10": {"on_each_member's_sign": {"agree": 2, "disagree": 1, "too_close_to_tell": 1}, "on_each_pair's_order": {"agree": 5, "disagree": 1}, "mean_difference": 1.21, "mean_absolute_difference_as_percent_of_the_mean_size": 188.3, "mean_absolute_difference_in_changes_between_members_as_percent_of_their_mean_size": 56.6}}}, {"quantity": "the energy for the atom to leave with its ligands, in eV", "methods_and_checks": ["A model of a step in thermal atomic layer etching. Materials and reagents are varied systematically, so this pair needn't be a known or workable etch. Each value is the energy of its equation's right side less the left, so a large positive one is a very unfavourable step. What isn't in square brackets is a gas. Each gas is the one written molecule, though some would condense or form dimers, as those of Al and Ga do strongly. Plane-wave PAW DFT, with no zero-point terms. Learned potentials proposed the structures, r²SCAN+rVV10 converged them, and any other method is a single point on those. RPBE has no dispersion term, so can put a state that dispersion binds, as it does a large adsorbed molecule, far too high. This sort missed our check against the temperatures at which chlorosilanes and TiCl₄ begin to etch fluoride powders, which tests only an order. Over 17 cases, the energy of an atom's whole removal from one flat face in r²SCAN+rVV10 put 28 of 38 like pairs (74%) in the measured order, where the mark was 75% and chance gives 50%. Those cases rest on seven slabs, and no other ligand or sort of surface was tested. With two or more ligands on the atom, one search alone can miss a far lower form. "], "members": [{"member": "1", "note": "[Zr with 1 acac] → [vacancy] + ZrF₃(acac).", "r²SCAN+rVV10": 4.32, "HSE06-D3(BJ)": 3.96, "rev-vdW-DF2": 3.32, "RPBE": 0.73, "ωB97M-V": 4.38}, {"member": "2", "note": "[Zr with 2 acac] → [vacancy] + ZrF₂(acac)₂. Its own record lists a doubt.", "r²SCAN+rVV10": 4.51, "HSE06-D3(BJ)": 4.14, "rev-vdW-DF2": 3.33, "RPBE": -0.3, "ωB97M-V": 4.59}, {"member": "3", "note": "[Zr with 3 acac] → [vacancy] + ZrF(acac)₃. By a learned potential, the surface with 3 acac on its Zr atom and 3 F fewer is metastable by about 0.6 eV. Its own record lists a doubt.", "r²SCAN+rVV10": 4.46, "HSE06-D3(BJ)": 4.09, "rev-vdW-DF2": 3.18, "RPBE": -1.34, "ωB97M-V": 4.64}, {"member": "4", "note": "[Zr with 4 acac] → [vacancy] + Zr(acac)₄. With 4 acac, the Zr atom has moved 2.8 Å from its site, and is already partly removed. By a learned potential, the surface with 4 acac on its Zr atom and 4 F fewer is metastable by about 1.0 eV. Its own record lists a doubt.", "r²SCAN+rVV10": 3.94, "HSE06-D3(BJ)": 3.55, "rev-vdW-DF2": 2.89, "RPBE": -1.77, "ωB97M-V": 4.15}], "agreement": {"margin": 0.03, "all methods but RPBE": {"on_each_member's_sign": {"agree": 4, "disagree": 0}, "on_each_pair's_order": {"agree": 3, "disagree": 2, "too_close_to_tell": 1}}, "all methods": {"on_each_member's_sign": {"agree": 1, "disagree": 3}, "on_each_pair's_order": {"agree": 3, "disagree": 3}}, "HSE06-D3(BJ) against r²SCAN+rVV10": {"on_each_member's_sign": {"agree": 4, "disagree": 0}, "on_each_pair's_order": {"agree": 6, "disagree": 0}, "mean_difference": -0.373, "mean_absolute_difference_as_percent_of_the_mean_size": 8.6, "mean_absolute_difference_in_changes_between_members_as_percent_of_their_mean_size": 4.9}, "rev-vdW-DF2 against r²SCAN+rVV10": {"on_each_member's_sign": {"agree": 4, "disagree": 0}, "on_each_pair's_order": {"agree": 4, "disagree": 1, "too_close_to_tell": 1}, "mean_difference": -1.13, "mean_absolute_difference_as_percent_of_the_mean_size": 26.2, "mean_absolute_difference_in_changes_between_members_as_percent_of_their_mean_size": 52.4}, "ωB97M-V against r²SCAN+rVV10": {"on_each_member's_sign": {"agree": 4, "disagree": 0}, "on_each_pair's_order": {"agree": 5, "disagree": 1}, "mean_difference": 0.132, "mean_absolute_difference_as_percent_of_the_mean_size": 3.1, "mean_absolute_difference_in_changes_between_members_as_percent_of_their_mean_size": 29.7}, "RPBE against r²SCAN+rVV10": {"on_each_member's_sign": {"agree": 1, "disagree": 3}, "on_each_pair's_order": {"agree": 4, "disagree": 2}, "mean_difference": -4.98, "mean_absolute_difference_as_percent_of_the_mean_size": 115.6, "mean_absolute_difference_in_changes_between_members_as_percent_of_their_mean_size": 407.0}}}, {"quantity": "the energy of the whole removal from this site, in eV", "methods_and_checks": ["A model of a step in thermal atomic layer etching. Materials and reagents are varied systematically, so this pair needn't be a known or workable etch. Each value is the energy of its equation's right side less the left, so a large positive one is a very unfavourable step. What isn't in square brackets is a gas. Each gas is the one written molecule, though some would condense or form dimers, as those of Al and Ga do strongly. Plane-wave PAW DFT, with no zero-point terms. Learned potentials proposed the structures, r²SCAN+rVV10 converged them, and any other method is a single point on those. RPBE has no dispersion term, so can put a state that dispersion binds, as it does a large adsorbed molecule, far too high. This sort missed our check against the temperatures at which chlorosilanes and TiCl₄ begin to etch fluoride powders, which tests only an order. Over 17 cases, the energy of an atom's whole removal from one flat face in r²SCAN+rVV10 put 28 of 38 like pairs (74%) in the measured order, where the mark was 75% and chance gives 50%. Those cases rest on seven slabs, and no other ligand or sort of surface was tested. With two or more ligands on the atom, one search alone can miss a far lower form. "], "members": [{"member": "1", "note": "[surface] + Hacac → [vacancy] + ZrF₃(acac) + HF.", "r²SCAN+rVV10": 3.22, "HSE06-D3(BJ)": 2.87, "rev-vdW-DF2": 2.44, "RPBE": 0.75, "ωB97M-V": 3.19}, {"member": "2", "note": "[surface] + 2 Hacac → [vacancy] + ZrF₂(acac)₂ + 2 HF. Its own record lists a doubt.", "r²SCAN+rVV10": 3.02, "HSE06-D3(BJ)": 2.67, "rev-vdW-DF2": 2.33, "RPBE": 0.96, "ωB97M-V": 2.89}, {"member": "3", "note": "[surface] + 3 Hacac → [vacancy] + ZrF(acac)₃ + 3 HF. Its own record lists a doubt.", "r²SCAN+rVV10": 3.25, "HSE06-D3(BJ)": 2.96, "rev-vdW-DF2": 2.66, "RPBE": 1.71, "ωB97M-V": 3.07}, {"member": "4", "note": "[surface] + 4 Hacac → [vacancy] + Zr(acac)₄ + 4 HF. Its own record lists a doubt.", "r²SCAN+rVV10": 3.52, "HSE06-D3(BJ)": 3.27, "rev-vdW-DF2": 3.0, "RPBE": 2.63, "ωB97M-V": 3.22}], "agreement": {"margin": 0.03, "all methods but RPBE": {"on_each_member's_sign": {"agree": 4, "disagree": 0}, "on_each_pair's_order": {"agree": 4, "disagree": 1, "too_close_to_tell": 1}}, "all methods": {"on_each_member's_sign": {"agree": 4, "disagree": 0}, "on_each_pair's_order": {"agree": 3, "disagree": 2, "too_close_to_tell": 1}}, "HSE06-D3(BJ) against r²SCAN+rVV10": {"on_each_member's_sign": {"agree": 4, "disagree": 0}, "on_each_pair's_order": {"agree": 5, "disagree": 0, "too_close_to_tell": 1}, "mean_difference": -0.31, "mean_absolute_difference_as_percent_of_the_mean_size": 9.5, "mean_absolute_difference_in_changes_between_members_as_percent_of_their_mean_size": 23.5}, "rev-vdW-DF2 against r²SCAN+rVV10": {"on_each_member's_sign": {"agree": 4, "disagree": 0}, "on_each_pair's_order": {"agree": 5, "disagree": 0, "too_close_to_tell": 1}, "mean_difference": -0.645, "mean_absolute_difference_as_percent_of_the_mean_size": 19.8, "mean_absolute_difference_in_changes_between_members_as_percent_of_their_mean_size": 57.5}, "ωB97M-V against r²SCAN+rVV10": {"on_each_member's_sign": {"agree": 4, "disagree": 0}, "on_each_pair's_order": {"agree": 4, "disagree": 0, "too_close_to_tell": 2}, "mean_difference": -0.16, "mean_absolute_difference_as_percent_of_the_mean_size": 4.9, "mean_absolute_difference_in_changes_between_members_as_percent_of_their_mean_size": 56.2}, "RPBE against r²SCAN+rVV10": {"on_each_member's_sign": {"agree": 4, "disagree": 0}, "on_each_pair's_order": {"agree": 4, "disagree": 1, "too_close_to_tell": 1}, "mean_difference": -1.74, "mean_absolute_difference_as_percent_of_the_mean_size": 53.5, "mean_absolute_difference_in_changes_between_members_as_percent_of_their_mean_size": 343.8}}}, {"quantity": "the energy of the whole removal from the bulk crystal, in eV", "methods_and_checks": ["A model of a step in thermal atomic layer etching. Materials and reagents are varied systematically, so this pair needn't be a known or workable etch. Each value is the energy of its equation's right side less the left, so a large positive one is a very unfavourable step. What isn't in square brackets is a gas. Each gas is the one written molecule, though some would condense or form dimers, as those of Al and Ga do strongly. Plane-wave PAW DFT, with no zero-point terms. Learned potentials proposed the structures, r²SCAN+rVV10 converged them, and any other method is a single point on those. RPBE has no dispersion term, so can put a state that dispersion binds, as it does a large adsorbed molecule, far too high. This sort missed our check against the temperatures at which chlorosilanes and TiCl₄ begin to etch fluoride powders, which tests only an order. Over 17 cases, the energy of an atom's whole removal from one flat face in r²SCAN+rVV10 put 28 of 38 like pairs (74%) in the measured order, where the mark was 75% and chance gives 50%. Those cases rest on seven slabs, and no other ligand or sort of surface was tested. With two or more ligands on the atom, one search alone can miss a far lower form. "], "members": [{"member": "1", "note": "[Zr's share of the crystal] + Hacac → ZrF₃(acac) + HF.", "r²SCAN+rVV10": 2.36, "HSE06-D3(BJ)": 2.06, "rev-vdW-DF2": 1.77, "RPBE": 0.48, "ωB97M-V": 2.32}, {"member": "2", "note": "[Zr's share of the crystal] + 2 Hacac → ZrF₂(acac)₂ + 2 HF. Its own record lists a doubt.", "r²SCAN+rVV10": 2.16, "HSE06-D3(BJ)": 1.86, "rev-vdW-DF2": 1.65, "RPBE": 0.68, "ωB97M-V": 2.02}, {"member": "3", "note": "[Zr's share of the crystal] + 3 Hacac → ZrF(acac)₃ + 3 HF. Its own record lists a doubt.", "r²SCAN+rVV10": 2.39, "HSE06-D3(BJ)": 2.15, "rev-vdW-DF2": 1.99, "RPBE": 1.44, "ωB97M-V": 2.2}, {"member": "4", "note": "[Zr's share of the crystal] + 4 Hacac → Zr(acac)₄ + 4 HF. Its own record lists a doubt.", "r²SCAN+rVV10": 2.66, "HSE06-D3(BJ)": 2.46, "rev-vdW-DF2": 2.33, "RPBE": 2.35, "ωB97M-V": 2.35}], "agreement": {"margin": 0.03, "all methods but RPBE": {"on_each_member's_sign": {"agree": 4, "disagree": 0}, "on_each_pair's_order": {"agree": 4, "disagree": 1, "too_close_to_tell": 1}}, "all methods": {"on_each_member's_sign": {"agree": 4, "disagree": 0}, "on_each_pair's_order": {"agree": 3, "disagree": 2, "too_close_to_tell": 1}}, "HSE06-D3(BJ) against r²SCAN+rVV10": {"on_each_member's_sign": {"agree": 4, "disagree": 0}, "on_each_pair's_order": {"agree": 5, "disagree": 0, "too_close_to_tell": 1}, "mean_difference": -0.26, "mean_absolute_difference_as_percent_of_the_mean_size": 10.9, "mean_absolute_difference_in_changes_between_members_as_percent_of_their_mean_size": 23.5}, "rev-vdW-DF2 against r²SCAN+rVV10": {"on_each_member's_sign": {"agree": 4, "disagree": 0}, "on_each_pair's_order": {"agree": 5, "disagree": 0, "too_close_to_tell": 1}, "mean_difference": -0.458, "mean_absolute_difference_as_percent_of_the_mean_size": 19.1, "mean_absolute_difference_in_changes_between_members_as_percent_of_their_mean_size": 58.2}, "ωB97M-V against r²SCAN+rVV10": {"on_each_member's_sign": {"agree": 4, "disagree": 0}, "on_each_pair's_order": {"agree": 4, "disagree": 0, "too_close_to_tell": 2}, "mean_difference": -0.17, "mean_absolute_difference_as_percent_of_the_mean_size": 7.1, "mean_absolute_difference_in_changes_between_members_as_percent_of_their_mean_size": 56.2}, "RPBE against r²SCAN+rVV10": {"on_each_member's_sign": {"agree": 4, "disagree": 0}, "on_each_pair's_order": {"agree": 4, "disagree": 1, "too_close_to_tell": 1}, "mean_difference": -1.16, "mean_absolute_difference_as_percent_of_the_mean_size": 48.3, "mean_absolute_difference_in_changes_between_members_as_percent_of_their_mean_size": 342.5}}}, {"quantity": "the energy to take up the last ligand from another reagent, in eV", "methods_and_checks": ["A model of a step in thermal atomic layer etching. Materials and reagents are varied systematically, so this pair needn't be a known or workable etch. Each value is the energy of its equation's right side less the left, so a large positive one is a very unfavourable step. What isn't in square brackets is a gas. Each gas is the one written molecule, though some would condense or form dimers, as those of Al and Ga do strongly. Plane-wave PAW DFT, with no zero-point terms. Learned potentials proposed the structures, r²SCAN+rVV10 converged them, and any other method is a single point on those. RPBE has no dispersion term, so can put a state that dispersion binds, as it does a large adsorbed molecule, far too high. This sort missed our check against the temperatures at which chlorosilanes and TiCl₄ begin to etch fluoride powders, which tests only an order. Over 17 cases, the energy of an atom's whole removal from one flat face in r²SCAN+rVV10 put 28 of 38 like pairs (74%) in the measured order, where the mark was 75% and chance gives 50%. Those cases rest on seven slabs, and no other ligand or sort of surface was tested. With two or more ligands on the atom, one search alone can miss a far lower form. "], "members": [{"member": "1", "note": "[surface] + Sn(acac)₂ → [Zr with 1 acac] + SnF(acac).", "r²SCAN+rVV10": -1.32, "HSE06-D3(BJ)": -1.32, "rev-vdW-DF2": -1.13, "RPBE": -0.54, "ωB97M-V": -1.33}, {"member": "2", "note": "[Zr with 1 acac] + Sn(acac)₂ → [Zr with 2 acac] + SnF(acac). Its own record lists a doubt.", "r²SCAN+rVV10": -0.63, "HSE06-D3(BJ)": -0.6, "rev-vdW-DF2": -0.4, "RPBE": 0.66, "ωB97M-V": -0.66}, {"member": "3", "note": "[Zr with 2 acac] + Sn(acac)₂ → [Zr with 3 acac] + SnF(acac). By a learned potential, the surface with 3 acac on its Zr atom and 3 F fewer is metastable by about 0.6 eV. Its own record lists a doubt.", "r²SCAN+rVV10": 0.05, "HSE06-D3(BJ)": 0.11, "rev-vdW-DF2": 0.22, "RPBE": 1.23, "ωB97M-V": -0.02}, {"member": "4", "note": "[Zr with 3 acac] + Sn(acac)₂ → [Zr with 4 acac] + SnF(acac). With 4 acac, the Zr atom has moved 2.8 Å from its site, and is already partly removed. By a learned potential, the surface with 4 acac on its Zr atom and 4 F fewer is metastable by about 1.0 eV. Its own record lists a doubt.", "r²SCAN+rVV10": 0.57, "HSE06-D3(BJ)": 0.62, "rev-vdW-DF2": 0.37, "RPBE": 0.78, "ωB97M-V": 0.49}], "agreement": {"margin": 0.03, "all methods but RPBE": {"on_each_member's_sign": {"agree": 3, "disagree": 0, "too_close_to_tell": 1}, "on_each_pair's_order": {"agree": 6, "disagree": 0}}, "all methods": {"on_each_member's_sign": {"agree": 2, "disagree": 1, "too_close_to_tell": 1}, "on_each_pair's_order": {"agree": 5, "disagree": 1}}, "HSE06-D3(BJ) against r²SCAN+rVV10": {"on_each_member's_sign": {"agree": 4, "disagree": 0}, "on_each_pair's_order": {"agree": 6, "disagree": 0}, "mean_difference": 0.035, "mean_absolute_difference_as_percent_of_the_mean_size": 5.4, "mean_absolute_difference_in_changes_between_members_as_percent_of_their_mean_size": 3.1}, "rev-vdW-DF2 against r²SCAN+rVV10": {"on_each_member's_sign": {"agree": 4, "disagree": 0}, "on_each_pair's_order": {"agree": 6, "disagree": 0}, "mean_difference": 0.0975, "mean_absolute_difference_as_percent_of_the_mean_size": 30.7, "mean_absolute_difference_in_changes_between_members_as_percent_of_their_mean_size": 20.6}, "ωB97M-V against r²SCAN+rVV10": {"on_each_member's_sign": {"agree": 3, "disagree": 0, "too_close_to_tell": 1}, "on_each_pair's_order": {"agree": 6, "disagree": 0}, "mean_difference": -0.0475, "mean_absolute_difference_as_percent_of_the_mean_size": 7.4, "mean_absolute_difference_in_changes_between_members_as_percent_of_their_mean_size": 3.9}, "RPBE against r²SCAN+rVV10": {"on_each_member's_sign": {"agree": 3, "disagree": 1}, "on_each_pair's_order": {"agree": 5, "disagree": 1}, "mean_difference": 0.865, "mean_absolute_difference_as_percent_of_the_mean_size": 134.6, "mean_absolute_difference_in_changes_between_members_as_percent_of_their_mean_size": 57.3}}}, {"quantity": "the energy of the whole removal from this site by that reagent, in eV", "methods_and_checks": ["A model of a step in thermal atomic layer etching. Materials and reagents are varied systematically, so this pair needn't be a known or workable etch. Each value is the energy of its equation's right side less the left, so a large positive one is a very unfavourable step. What isn't in square brackets is a gas. Each gas is the one written molecule, though some would condense or form dimers, as those of Al and Ga do strongly. Plane-wave PAW DFT, with no zero-point terms. Learned potentials proposed the structures, r²SCAN+rVV10 converged them, and any other method is a single point on those. RPBE has no dispersion term, so can put a state that dispersion binds, as it does a large adsorbed molecule, far too high. This sort missed our check against the temperatures at which chlorosilanes and TiCl₄ begin to etch fluoride powders, which tests only an order. Over 17 cases, the energy of an atom's whole removal from one flat face in r²SCAN+rVV10 put 28 of 38 like pairs (74%) in the measured order, where the mark was 75% and chance gives 50%. Those cases rest on seven slabs, and no other ligand or sort of surface was tested. With two or more ligands on the atom, one search alone can miss a far lower form. "], "members": [{"member": "1", "note": "[surface] + Sn(acac)₂ → [vacancy] + ZrF₃(acac) + SnF(acac).", "r²SCAN+rVV10": 2.99, "HSE06-D3(BJ)": 2.64, "rev-vdW-DF2": 2.18, "RPBE": 0.19, "ωB97M-V": 3.04}, {"member": "2", "note": "[surface] + 2 Sn(acac)₂ → [vacancy] + ZrF₂(acac)₂ + 2 SnF(acac). Its own record lists a doubt.", "r²SCAN+rVV10": 2.56, "HSE06-D3(BJ)": 2.22, "rev-vdW-DF2": 1.8, "RPBE": -0.18, "ωB97M-V": 2.59}, {"member": "3", "note": "[surface] + 3 Sn(acac)₂ → [vacancy] + ZrF(acac)₃ + 3 SnF(acac). Its own record lists a doubt.", "r²SCAN+rVV10": 2.56, "HSE06-D3(BJ)": 2.27, "rev-vdW-DF2": 1.87, "RPBE": 0.01, "ωB97M-V": 2.63}, {"member": "4", "note": "[surface] + 4 Sn(acac)₂ → [vacancy] + Zr(acac)₄ + 4 SnF(acac). Its own record lists a doubt.", "r²SCAN+rVV10": 2.61, "HSE06-D3(BJ)": 2.36, "rev-vdW-DF2": 1.96, "RPBE": 0.36, "ωB97M-V": 2.63}], "agreement": {"margin": 0.03, "all methods but RPBE": {"on_each_member's_sign": {"agree": 4, "disagree": 0}, "on_each_pair's_order": {"agree": 4, "disagree": 0, "too_close_to_tell": 2}}, "all methods": {"on_each_member's_sign": {"agree": 2, "disagree": 1, "too_close_to_tell": 1}, "on_each_pair's_order": {"agree": 3, "disagree": 1, "too_close_to_tell": 2}}, "HSE06-D3(BJ) against r²SCAN+rVV10": {"on_each_member's_sign": {"agree": 4, "disagree": 0}, "on_each_pair's_order": {"agree": 5, "disagree": 0, "too_close_to_tell": 1}, "mean_difference": -0.307, "mean_absolute_difference_as_percent_of_the_mean_size": 11.5, "mean_absolute_difference_in_changes_between_members_as_percent_of_their_mean_size": 26.1}, "rev-vdW-DF2 against r²SCAN+rVV10": {"on_each_member's_sign": {"agree": 4, "disagree": 0}, "on_each_pair's_order": {"agree": 5, "disagree": 0, "too_close_to_tell": 1}, "mean_difference": -0.728, "mean_absolute_difference_as_percent_of_the_mean_size": 27.1, "mean_absolute_difference_in_changes_between_members_as_percent_of_their_mean_size": 41.0}, "ωB97M-V against r²SCAN+rVV10": {"on_each_member's_sign": {"agree": 4, "disagree": 0}, "on_each_pair's_order": {"agree": 4, "disagree": 0, "too_close_to_tell": 2}, "mean_difference": 0.0425, "mean_absolute_difference_as_percent_of_the_mean_size": 1.6, "mean_absolute_difference_in_changes_between_members_as_percent_of_their_mean_size": 12.7}, "RPBE against r²SCAN+rVV10": {"on_each_member's_sign": {"agree": 2, "disagree": 1, "too_close_to_tell": 1}, "on_each_pair's_order": {"agree": 4, "disagree": 1, "too_close_to_tell": 1}, "mean_difference": -2.58, "mean_absolute_difference_as_percent_of_the_mean_size": 96.5, "mean_absolute_difference_in_changes_between_members_as_percent_of_their_mean_size": 137.3}}}]}